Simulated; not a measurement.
{"formula": "InAlP2", "space_group": "P-4m2", "property": "Bader charges", "method": {"name": "r²SCAN, with Bader's analysis of the density", "program": "our DFT code", "known_error": "In our tests on over 100 crystals, our DFT code's and VASP's mean charges of an element differed by 0.01 e in the median, and by about 0.3 e at most, in perchlorates, where our DFT code's match a calculation with all the electrons."}, "notes": ["A Bader charge is not an oxidation state: in a salt it's usually smaller, and in an alloy it also counts how the atoms share the space.", "Our own script averages the atoms' charges, and gives any maximum of the density on a bond between two like atoms of a non-metal or metalloid to those atoms.", "The remaining notes are on the crystal's structure and ground state.", "The gap in r²SCAN is typically 20 to 30% too narrow, by our tests."], "caution": "The crystal's structure or ground state is in some doubt; see the notes after the results.", "structure": {"cell": {"a": 4.017, "c": 5.693}, "sites": [["In", "1a", 0, 0, 0], ["Al", "1c", 0.5, 0.5, 0.5], ["P", "2g", 0, 0.5, 0.2725]], "relaxed_in": "r²SCAN", "starting_structure": "a calculated one, made by putting other elements into a structure from the Materials Project or the Crystallography Open Database and relaxing it with the learned potential PET-OMat"}, "values": {"mean_charges_e": {"In": 0.96, "Al": 2.17, "P": -1.57}, "mean_basin_volumes_Å3": {"In": 20.8, "Al": 6.6, "P": 32.2}}, "ground_state": {"method": "r²SCAN", "program": "our DFT code", "energy_above_hull_meV_per_atom": 14, "magnetic_order": "none"}, "notes_on_the_results": {"notes": ["The remaining notes are on the crystal's structure and ground state.", "Another structure of this formula, one from Alexandria in space group I-42d, lies 14 meV per atom below the crystal."]}, "run_times": {"this_property": ["Our DFT code, r²SCAN single point with Bader charges (4 atoms, 392 k-points): 5 s on 4 vCPUs (AMD EPYC)."]}}